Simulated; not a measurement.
{"formula": "ThHfCo2H6", "space_group": "R-3m", "property": "magnetic ground state among collinear orders", "method": {"name": "r²SCAN", "program": "dft", "known_error": "On metals of V to Ni other than oxides and halides in our tests, it told rightly whether a magnet has a net moment or is an antiferromagnet in 82 of 96, made strong magnets' net moments 14% too large on average, and gave moments to 13 of 22 that have no magnetic order. Its competing phases and elements may have used any of our builds. Put on one zero, their energies agreed within 0.13 meV per atom in nine of ten, but about one magnetic run in fifty ended in another state."}, "notes": ["The moments are spins alone, and a site's is that within a sphere whose radius is about 0.4 of its atom's shortest bond.", "The values with spin–orbit coupling rest on a further run, with no atom moved and the spins started along c. All the others leave it out.", "The polarisation is averaged over about 0.1 eV.", "r²SCAN can give a metal moments that are too large, or that the real one lacks, and can choose the wrong order."], "caution": "Some of these results are doubtful; see the notes after them.", "structure": {"cell": {"a": 4.452, "c": 16.109}, "sites": [["Th", "3a", 0, 0, 0], ["Hf", "3b", 0, 0, 0.5], ["Co", "6c", 0, 0, 0.211], ["H", "18h", 0.1612, 0.8388, 0.3981]], "relaxed_in": "r²SCAN", "starting_structure": "a calculated one from the Alexandria database"}, "values": {"magnetic_order": "ferromagnetic", "kind_of_order_is_decided_in_this_method": true, "net_moment_μB_per_formula_unit": 2.0, "magnetisation_T": 0.25, "site_moments_μB": {"Hf": -0.05, "Co": 1.06}, "spin_polarisation_at_fermi_level_percent": 100, "whole_band_gap_of_the_insulating_spin_eV": 1.14, "with_spin_orbit": {"sizes_of_spin_moments_μB": {"Co": 1.06}, "net_spin_moment_μB_per_formula_unit": 2.0}, "without_it_on_the_same_k_points": {"sizes_of_spin_moments_μB": {"Co": 1.06}, "net_spin_moment_μB_per_formula_unit": 2.0}, "list_of_orders": [{"order": "parallel spins", "energy_meV_per_magnetic_atom": 0}, {"order": "spins opposed in none of the Co–Co pairs at 2.94 Å, all at 4.70 Å and none at 5.34 Å", "energy_meV_per_magnetic_atom": 39}, {"order": "spins opposed in 1/3 of the Co–Co pairs at 2.94 Å, 1/3 at 4.70 Å and all at 5.34 Å", "energy_meV_per_magnetic_atom": 43}, {"order": "spins opposed in 1/3 of the Co–Co pairs at 2.94 Å, 1/3 at 4.70 Å and 2/3 at 5.34 Å", "energy_meV_per_magnetic_atom": 44}, {"order": "spins opposed in all of the Co–Co pairs at 2.94 Å, none at 4.70 Å and all at 5.34 Å", "energy_meV_per_magnetic_atom": 159}]}, "ground_state": {"method": "r²SCAN", "program": "dft", "energy_above_hull_meV_per_atom": 0}, "notes_on_the_results": {"notes": ["By their coarse meshes of k-points, the list's energies can be several meV off.", "This is the lowest state found from ten collinear starts. The list's distances and energies, per Co, are from rougher runs with fewer k-points, on the structure relaxed from parallel spins. With the two compared states relaxed and with the full k-points, the best other state (spins opposed in 1/3 of the pairs at 2.94 Å, 1/3 at 4.70 Å and all at 5.34 Å) lies 30 meV per Co higher. The list leaves out further states, from +61 up.", "It is a half-metal, with its gap in the minority spin."]}}